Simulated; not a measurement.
{"material": "amorphous Ti₆₆Ta₁₉Hf₁₅ oxide", "family": "optical oxide films and glasses", "design": {"base": "Ti", "second": "Ta", "second_percent": 19, "third": "Hf", "third_percent": 15, "fourth": null, "fourth_percent": 0}, "nominal_atomic_percent": {"Hf": 4.85, "O": 67.69, "Ta": 6.14, "Ti": 21.32}, "method": "The learned potential PET-MAD-S 1.6 cooled 6 melts of about 99 atoms (starting temperature 3000 to 3200 K) at 66 to 70 K/ps, with its pressure corrected to DFT's, to 45% of their starting temperature, and then to 300 K in a few ps. r²SCAN+rVV10 then relaxed each glass's atoms and volume at 0 K. Springs kept the hot anions from pairing. So fast a quench leaves more disorder than a real glass has, and the composition may really crystallise or unmix. VASP then calculated the cells in r²SCAN+rVV10 at one k-point, without spin. A cell counts as relaxed if no force is over 0.15 eV/Å. A learned potential proposes how the ions follow a strain or a field, and directions in which it slides are pinned. That can leave one cell's modulus a fifth too high. The moduli are Voigt's averages, an upper bound. Neighbours are counted within 1.32 times the cation's usual distance to its three nearest anions, and their means are over the cations. The mean bond length averages each kind of bond's median. The formation energy is from the elements' crystals and molecules, whose runs had their own cutoff and k-meshes, with no correction. The electrons' responses are plain r²SCAN's. The spectrum is of independent electrons on a finer mesh, with the empty bands raised by HSE06's shift. Tauc's line is fitted where α is 30,000 to 200,000 per cm, and no gap is given where it ends well below the cells' lowest transitions. The index is at 633 nm, from ε∞ in a finite field, with that spectrum's dispersion.", "check_against_measurements": {"summary": "Against measurements on dense films and bulk glasses of oxides and oxynitrides, this method's mean error, and its root-mean-square error in a change, were: density 1% low and 5% (45 cases); Young's modulus 18% low and 21% (29 cases); index 1% high and 3% (34 cases); dielectric constant κ 3% low and 37% (76 cases); Tauc gap 13% low and 23% (31 cases, and 1 with no value). Over amorphous materials of all sorts, they were 1% high and 2% for 50 bond lengths, and 1% high and 13% for 53 coordination numbers. No formation energy or thermal conductivity was compared.", "properties": {"density": {"bar": "met", "least_change_taken_as_resolved": "12%"}, "Young's modulus": {"bar": "missed, with an error in a change of 21% (23% among films), against a bar of 11% and 64% for predicting no change", "least_change_taken_as_resolved": "26%"}, "refractive index": {"bar": "missed, with an error in a change of 4.1% among films, against a bar of 3.5% and 19% for predicting no change", "least_change_taken_as_resolved": "7%"}, "dielectric constant κ": {"bar": "missed, with an error in a change of 37% (45% among films), against a bar of 15% and 90% for predicting no change", "least_change_taken_as_resolved": "57%"}, "Tauc gap": {"bar": "missed, with an error in a change of 23%, against a bar of 9% and 39% for predicting no change", "least_change_taken_as_resolved": "26%"}, "mean bond length": {"bar": "missed, with an error in a change of 2.7% among films, against a bar of 2% and 22% for predicting no change", "least_change_taken_as_resolved": "4%"}, "mean coordination number": {"bar": "missed, with an error in a change of 13% (15% among films), against a bar of 10% and 69% for predicting no change", "least_change_taken_as_resolved": "17%"}}}, "density_g_per_cm3": {"mean": 5.685, "standard_error": 0.035, "cells": 6}, "youngs_modulus_gpa": {"mean": 118.586, "standard_error": 3.372, "cells": 6}, "refractive_index": {"mean": 2.297, "standard_error": 0.006, "cells": 4}, "static_dielectric_constant": {"mean": 25.338, "standard_error": 0.697, "cells": 4}, "tauc_gap_ev": {"mean": 4.19, "standard_error": 0.034, "cells": 4}, "mean_coordination": {"mean": 5.792, "standard_error": 0.05, "cells": 6}, "mean_bond_length_angstrom": {"mean": 1.978, "standard_error": 0.006, "cells": 6}, "formation_energy_ev_per_atom": {"mean": -3.307, "standard_error": 0.005, "cells": 6}, "reuss_lower_bound_on_youngs_modulus_gpa": 103.786, "neighbours": {"Hf": {"O": {"number": 6.897, "median_distance_angstrom": 2.12}}, "O": {"Hf": {"number": 0.498, "median_distance_angstrom": 2.12}, "Ta": {"number": 0.555, "median_distance_angstrom": 2.003}, "Ti": {"number": 1.714, "median_distance_angstrom": 1.929}}, "Ta": {"O": {"number": 6.194, "median_distance_angstrom": 2.003}}, "Ti": {"O": {"number": 5.425, "median_distance_angstrom": 1.929}}}, "spectrum": {"note": "Near and below the gap it includes the defect states that so fast a quench leaves.", "photon_energy_ev": [3.2, 3.7, 4.2, 4.7, 5.2, 5.7, 6.2, 6.7, 7.2], "epsilon_2": [0.0, 0.0, 0.04, 1.137, 3.774, 5.676, 5.947, 5.776, 5.628]}, "notes_on_the_results": {"remarks": ["HSE06's highest filled and lowest empty levels at Γ, which may be a defect's, lie 4.09, 4.35, 4.08, 4.14 eV apart in the cells. It puts the six levels on each side of the gap 1.19 eV further apart, on average, than r²SCAN does.", "Tauc's line is fitted to the cells' mean r²SCAN spectrum of independent electrons, raised by that much, where α is 30,000 to 200,000 cm⁻¹. α first reaches 10,000 cm⁻¹ at 4.35 eV and 100,000 cm⁻¹ at 4.75 eV.", "The cells' own indices are 2.303, 2.293, 2.281, 2.310, and those cells' mean density is 5.687 g/cm³."]}, "run_times": ["melt and quench on the learned potential PET-MAD-S 1.6 (with VASP's single points, to correct its pressure), 6 runs (96 to 102 atoms): 2,948 to 4,370 s each on 4 vCPUs (Intel Xeon).", "r²SCAN+rVV10 relaxation in VASP, 6 runs (96 to 102 atoms): 369 to 581 s each on 16 vCPUs (AMD EPYC, Intel Xeon).", "r²SCAN response to a field in VASP, 4 runs (99 to 102 atoms): 1,182 to 3,050 s each on 16 vCPUs (AMD EPYC, Intel Xeon).", "r²SCAN+rVV10 force constants in VASP, 4 runs (99 to 102 atoms): 772 to 1,399 s each on 16 vCPUs (AMD EPYC, Intel Xeon).", "r²SCAN+rVV10 elastic constants in VASP, 6 runs (96 to 102 atoms): 1,273 to 2,746 s each on 16 vCPUs (AMD EPYC, Intel Xeon).", "HSE06 levels in VASP, 4 runs (99 to 102 atoms): 199 to 288 s each on 16 vCPUs (Intel Xeon).", "r²SCAN optical spectrum in VASP, 4 runs (99 to 102 atoms): 931 to 1,173 s each on 16 vCPUs (AMD EPYC)."]}